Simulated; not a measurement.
{"formula": "Ti2O2F3", "space_group": "Cc", "property": "electronic permittivity and Born charges", "method": {"name": "HSE06 perturbation theory, with the ions held, on the structure from r²SCAN+U (U = 1.4 eV on Ti), in its magnetic order", "program": "dft", "known_error": "In our tests of HSE06 on 15 magnetic insulators, beside four in which it gave no value or didn't finish, the electronic permittivity was typically 6% from the measured one, and no crystal's mean error was much over 10%, except in two compounds of Eu, whose values were 20 and 51% too high."}, "notes": ["The indices and the reflectance, at normal incidence, hold well below the gap and above the vibrations, and the polarisability is by Clausius and Mossotti's relation. A single permittivity is a mean over directions, and the single index and the reflectance follow from the mean electronic permittivity. The principal indices are listed lowest first, and the birefringence is their spread.", "Tensors have x along a and y in the plane of a and b, and a Born tensor is that of the atom at its site's listed position, with a row for each direction of the field. An element's sites are numbered in the structure's order.", "The structure's stability wasn't tested in HSE06.", "The remaining notes are on the crystal's structure and ground state.", "In our tests on five chlorides and bromides, the gap in r²SCAN with a U was up to 1.5 eV too narrow. We have tested no fluoride, whose gap may be several eV too narrow.", "r²SCAN+U can choose the wrong magnetic order, or give one to a crystal that really has none.", "A U can give moments to a compound with one d electron that really has none, as it does the metal SrVO₃, and VO₂, whose ions really pair.", "With a U, an order of the d orbitals can distort a crystal far more than it really does."], "caution": "Some of these results are doubtful; see the notes after them.", "values": {"electronic_permittivity": 3.92, "refractive_index": 1.98, "principal_refractive_indices": [1.926, 1.944, 2.07], "birefringence": 0.144, "reflectance_below_the_gap": 0.108, "electronic_polarisability_Å3_per_formula_unit": 9.49, "electronic_permittivity_tensor": [[3.76, 0, 0.17], [0, 3.78, 0], [0.17, 0, 4.23]], "born_charges_e": [{"site": "Ti1", "mean": 5.59, "tensor": [[4.86, 0.22, -0.08], [-0.03, 5.56, -0.03], [-0.22, 0.71, 6.35]]}, {"site": "Ti2", "mean": 3.64, "tensor": [[3.38, -0.55, -0.48], [-0.85, 4.17, 0.51], [-0.69, 0.76, 3.37]]}, {"site": "O1", "mean": -2.49, "tensor": [[-1.5, -0.85, 0.61], [-0.97, -2.8, 1.5], [0.6, 1.72, -3.17]]}, {"site": "O2", "mean": -2.22, "tensor": [[-1.74, -0.72, 0.06], [-1.53, -2.77, 0.65], [0.77, 1.26, -2.14]]}, {"site": "F1", "mean": -1.39, "tensor": [[-0.86, -0.21, 0.13], [-0.18, -1.62, 0.77], [0.15, 0.83, -1.69]]}, {"site": "F2", "mean": -1.58, "tensor": [[-3.25, 0.13, -0.37], [0.06, -0.75, -0.04], [-0.71, -0.02, -0.74]]}, {"site": "F3", "mean": -1.55, "tensor": [[-0.88, 0.23, 0.12], [0.25, -1.8, -1.1], [0.1, -0.99, -1.98]]}]}, "structure": {"cell": {"a": 12.618, "b": 4.789, "c": 5.481, "beta": 103.42}, "sites": [["Ti", "4a", 0, 0.2352, 0], ["Ti", "4a", 0.1935, 0.2597, 0.4149], ["O", "4a", 0.0426, 0.061, 0.3216], ["O", "4a", 0.1333, 0.4299, 0.0669], ["F", "4a", 0.2407, 0.0661, 0.7485], ["F", "4a", 0.3488, 0.3892, 0.4548], ["F", "4a", 0.4471, 0.0557, 0.1887]], "relaxed_in": "r²SCAN+U (U = 1.4 eV on Ti)", "starting_structure": "a guess, made by putting other elements into another crystal's structure, and relaxing or resizing it with learned potentials"}, "ground_state": {"method": "r²SCAN+U", "program": "dft", "energy_above_hull_meV_per_atom": 17, "magnetic_order": "antiferromagnetic", "kind_of_order_is_decided_in_this_method": false}, "notes_on_the_results": {"notes": ["Where the gap without exact exchange is narrow or closed, as it is here, HSE06's electronic permittivity can be far off.", "The remaining notes are on the crystal's structure and ground state.", "The crystal's relaxation began in space group P-1 with 14 atoms in the primitive cell, and didn't keep that symmetry.", "Against the structure on which the magnetic orders were first compared, the lowest one's relaxation strains the crystal by up to 1.1% and shifts atoms by up to 0.11 Å."]}, "run_times": {"this_property": ["HSE06 single point (14 atoms, 60 k-points, spin-polarised): 7.9 min on 16 vCPUs (AMD EPYC).", "HSE06 DFPT permittivity and Born charges with their ground state (14 atoms, 60 k-points, further k-points of its own for the field's response, spin-polarised): 9.2 min on 32 vCPUs (AMD EPYC).", "Together these used 7.0 vCPU-hours."]}}